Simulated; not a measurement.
{"series": "N2H4* + O* → NH2NH* + OH* on Ru(10-15)", "what_changes": "the layer that covers the face", "about": "These values are gathered from the members' own records, and the series may have further members that aren't given here. A pair of members is compared in the methods that have both. The methods disagree on it if two put it in opposite orders, each by more than any stated margin, and it's otherwise too close to tell if one is within that margin. Signs are counted likewise. A percentage is null where the mean size is within the margin. Agreement between methods doesn't show that they're right.", "quantities": [{"quantity": "the top above the reactants, in eV", "methods_and_checks": ["Plane-wave PAW DFT. rev-vdW-DF2 made the structures and vibrations, from starts that learned potentials proposed, and r²SCAN+rVV10, optB88-vdW and RPBE are single points on those structures. optB88-vdW is close kin to rev-vdW-DF2, so their agreement shows little. RPBE has no dispersion, so it binds large fragments too weakly, to the slab and to each other. A star marks what is adsorbed. Energies are electronic, with no zero-point energy unless they say so. PET-MAD ran with D3 dispersion. A covered cell keeps its whole layer, and no barrier to getting through that is counted. Against 15 barriers of small molecules on Ru, Rh, Ir and NiAl, derived from measurements (three are those of functionals that match molecular beams, one of them RPBE), the mean absolute error was 0.41 eV (46% of the mean size) in rev-vdW-DF2, 0.50 (55%) in r²SCAN+rVV10, 0.35 (39%) in optB88-vdW and 0.16 (18%) in RPBE. On average rev-vdW-DF2 put the 7 from the gas 0.56 eV (77%) too low, the 5 splittings on the surface 0.29 eV (31%) too low and the 3 recombinations 0.28 eV (22%) too high. In rev-vdW-DF2, 29 differences between them of over 0.2 eV (0.87 on average) were 58% off, and 86% had the right sign. So rev-vdW-DF2 missed our pass mark (0.2 eV and 25%, with differences under 50% off and 85% right in sign). RPBE met it. Trends between faces are barely tested. No measured case had a halogen, a precursor or a large ligand, or was on Mo or a silicide. That check is of clean faces. Among spectators only two values were checked, water's binding among O on Ru and CO's barrier to burning among O on Rh (with 0.44 of a layer, against the measured 0.5), and the mean absolute error was 0.18 eV (20% of the mean size) in rev-vdW-DF2, 0.33 (37%) in r²SCAN+rVV10, 0.18 (21%) in optB88-vdW and 0.27 (30%) in RPBE. These are too few for a pass."], "members": [{"member": "none", "rev-vdW-DF2": 0.69, "r²SCAN+rVV10": 0.76, "optB88-vdW": 0.67, "RPBE": 0.89}, {"member": "O*, 12 in the cell, or 8.9 a nm²", "note": "Its own record lists doubts. ", "rev-vdW-DF2": 0.46, "r²SCAN+rVV10": 0.59, "optB88-vdW": 0.39, "RPBE": 0.38}], "agreement": {"margin": 0.05, "all methods but RPBE": {"on_each_member's_sign": {"agree": 2, "disagree": 0}, "on_each_pair's_order": {"agree": 1, "disagree": 0}}, "all methods": {"on_each_member's_sign": {"agree": 2, "disagree": 0}, "on_each_pair's_order": {"agree": 1, "disagree": 0}}, "r²SCAN+rVV10 against rev-vdW-DF2": {"on_each_member's_sign": {"agree": 2, "disagree": 0}, "on_each_pair's_order": {"agree": 1, "disagree": 0}, "mean_difference": 0.1, "mean_absolute_difference_as_percent_of_the_mean_size": 17.4, "mean_absolute_difference_in_changes_between_members_as_percent_of_their_mean_size": 26.1}, "optB88-vdW against rev-vdW-DF2": {"on_each_member's_sign": {"agree": 2, "disagree": 0}, "on_each_pair's_order": {"agree": 1, "disagree": 0}, "mean_difference": -0.045, "mean_absolute_difference_as_percent_of_the_mean_size": 7.8, "mean_absolute_difference_in_changes_between_members_as_percent_of_their_mean_size": 21.7}, "RPBE against rev-vdW-DF2": {"on_each_member's_sign": {"agree": 2, "disagree": 0}, "on_each_pair's_order": {"agree": 1, "disagree": 0}, "mean_difference": 0.06, "mean_absolute_difference_as_percent_of_the_mean_size": 24.3, "mean_absolute_difference_in_changes_between_members_as_percent_of_their_mean_size": 121.7}}}]}